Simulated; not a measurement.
{"step": "TiCpCl3* → Ti(cyclo[CCHCHCHCH])Cl3* + H*", "abbreviations": {"Cp": "cyclopentadienyl, C5H5"}, "face": "γ-TiAl(110)", "about": "Part of a network of reactions for the thermal atomic layer deposition of TiAl on itself. The slab was cut from the crystal at rev-vdW-DF2's lattice (a = 2.808, c = 4.064 Å), and is 8.4 Å thick, with its lowest 57% of atoms held and Al outermost. Its indices are those of the usual four-atom cell, whose a is √2 times that one. In rev-vdW-DF2 it had the lowest surface energy, by only 1 to 3%, of 8 endings of 5 low-index faces that aren't polar, each in its smallest cell, at chemical potentials midway between those of the film's equilibria with its two neighbouring solids. In rev-vdW-DF2's tests of this slab with Cl, CO and an adatom, a finer k-mesh than the energies' moved an energy of adsorption by up to 0.02 eV (1.3%), a wider cell (where the site was the same) by 0.02 eV (1.4%), and more held layers by 0.09 eV (6.0%), where the percentages are of those energies' mean size. The film is taken to be this form of the crystal, though it may grow in another, or be amorphous. The clean slab has no moment in rev-vdW-DF2, but r²SCAN+rVV10 has a magnetic state that is 5 meV an atom lower, which isn't used.", "method": "Plane-wave PAW DFT in our DFT code. rev-vdW-DF2 made the structures and vibrations, from starts that learned potentials proposed, and r²SCAN+rVV10, optB88-vdW and RPBE are single points on those structures. optB88-vdW is close kin to rev-vdW-DF2, so their agreement shows little, and RPBE has no dispersion, so it binds large fragments too weakly. A star marks what is adsorbed. Each fragment is alone in its cell on a clean face, where a film that grows is crowded and rough. Energies are electronic, with no zero-point energy unless they say so. The slab is Al48Ti36, with its lowest 48 atoms held, in a cell of 1.37 nm² by 27.5 Å, with a dipole correction. Its k-mesh is 2×2 shifted for structures and 3×3 for energies, which are extrapolated from a Gaussian smearing of 0.2 eV. Each energy had a search for lower electronic states. rev-vdW-DF2's also tested for a magnet, and the other methods have spin only where it found one. Wavenumbers are with the slab held still, so by the reduced mass the stretch of a bond to one of its atoms is too low, by up to about half where that atom is much the lighter. Reactants and products are each at their lowest found, and apart, from runs that aren't among those timed here. For a metal complex that any cycle doses, a whole silane, H2, O2, O3 and N2O, that is only among the forms in which it lands from the gas. Free molecules and solids were relaxed in rev-vdW-DF2 too, in cells and meshes of their own, and each method has one cutoff for them and the slab. Atoms count as bonded within 1.22 times the sum of their covalent radii plus 0.1 Å, and hollows of different stacking aren't told apart.", "search": "The learned potential PET-MAD began 18 scans and 40 guesses with the bonds half made, and refined the lowest, which it also tried at 24 other places. Another learned potential climbed from 32 copies of the lowest tops. DFT tried 3 of the lowest paths, and a lower one may exist. Moves between sites and conformers are taken to be faster than the step. One calculator jumped between all these structures, which is the likely cause of any warning on its trajectory's energy.", "known_errors": ["Against 15 barriers of small molecules on Ru, Rh, Ir and NiAl, derived from measurements (three are those of functionals that match molecular beams, one of them RPBE), the mean absolute error was 0.41 eV (46% of the mean size) in rev-vdW-DF2, 0.50 (55%) in r²SCAN+rVV10, 0.35 (39%) in optB88-vdW and 0.16 (18%) in RPBE. On average rev-vdW-DF2 put the 7 from the gas 0.56 eV (77%) too low, the 5 splittings on the surface 0.29 eV (31%) too low and the 3 recombinations 0.28 eV (22%) too high. In rev-vdW-DF2, 29 differences between them of over 0.2 eV (0.87 on average) were 58% off, and 86% had the right sign. So rev-vdW-DF2 missed our pass mark (0.2 eV and 25%, with differences under 50% off and 85% right in sign). RPBE met it. Trends between faces are barely tested. No measured case had a halogen, a precursor or a large ligand, or was on Mo or a silicide.", "In all 26 whole reactions that were checked against tabulated enthalpies (of metal halides, carbonyls and RuO₄), all four methods put the way from the gaseous precursor to the film too far uphill, by a mean 1.6 to 1.9 eV a molecule (47% to 57% of the mean size). Their spread doesn't show this error, and how it's shared among the steps is unknown.", "A random 162 steps were searched again on PET-MAD alone, about three times as hard and from another seed. In rev-vdW-DF2 its top was over 0.1 eV lower (about 14% of a typical barrier) in 24, and that much higher in 11. Only 10 of the lower ones were converged saddles that lead to the products, and those were at most 0.5 eV lower.", "As a test of the program alone, VASP made r²SCAN+rVV10 single points on the same structures for 1099 steps of smaller fragments without spin. Its barriers differed from our DFT code's by a mean 0.004 eV (0.6% of their mean size), and by at most 0.03."], "outcome": "The top is a saddle that was converged on DFT's forces, with a negative curvature along its mode. DFT relaxations from its two sides gave the structures before and after it. Those could stop at 0.05 eV/Å, so either may be a shelf and no true minimum.", "top_above_the_reactants_eV": {"rev-vdW-DF2": 1.04, "r²SCAN+rVV10": 1.04, "optB88-vdW": 1.19, "RPBE": 1.73, "range": "0.69 eV, 55% of their mean size (0.15 eV without RPBE)"}, "top_above_the_free_molecule_eV": {"rev-vdW-DF2": 0.12, "r²SCAN+rVV10": 0.13, "optB88-vdW": 0.11, "RPBE": 1.52, "range": "1.41 eV, 300% of their mean size (0.02 eV without RPBE)", "signs": "agree"}, "reaction_energy_eV": {"rev-vdW-DF2": -0.82, "optB88-vdW": -0.73, "RPBE": 0.01, "signs": "too near zero to tell"}, "rates": {"about": "By transition-state theory, at kT/h over the highest in free energy of the top and the two sides, with no tunnelling, diffusion or count of equivalent paths. Where two fragments meet, a constant is per site, and is to be multiplied by both coverages. The adsorbate's atoms vibrate harmonically on a rigid slab, with imaginary modes and those under 50 cm⁻¹ raised to that, which understates the entropy of what is loosely bound.", "°C": [200, 300, 400], "forward": {"rev-vdW-DF2_zero_point_change_to_the_top_eV": -0.22, "rev-vdW-DF2_prefactor_over_the_top_at_300_°C_per_s": "1.0e+12", "log10_rate_constant_per_s": {"rev-vdW-DF2": [3.2, 4.8, 5.9], "r²SCAN+rVV10": [3.2, 4.8, 6.0], "optB88-vdW": [1.7, 3.5, 4.9], "RPBE": [-4.1, -1.3, 0.8], "range": [7.3, 6.1, 5.2], "range_without_RPBE": [1.5, 1.3, 1.1]}}, "backward": {"rev-vdW-DF2_zero_point_change_to_the_top_eV": -0.06, "rev-vdW-DF2_prefactor_over_the_top_at_300_°C_per_s": "4.7e+13", "log10_rate_constant_per_s": {"rev-vdW-DF2": [-5.5, -2.1, 0.3], "r²SCAN+rVV10": [-6.8, -3.1, -0.6], "optB88-vdW": [-6.2, -2.7, -0.2], "RPBE": [-4.0, -0.9, 1.3], "range": [2.8, 2.2, 1.9], "range_without_RPBE": [1.3, 1.0, 0.9]}}, "from_the_gas": {"about": "Of an ideal gas that is trapped at every collision, and then either leaves or takes this step, on 15 sites a nm².", "collisions_per_site_and_s_at_10_Pa": [5500.0, 5000.0, 4600.0], "log10_chance_per_collision": {"rev-vdW-DF2": [-4.4, -4.3, -4.2], "r²SCAN+rVV10": [-4.6, -4.5, -4.4], "optB88-vdW": [-4.3, -4.2, -4.2], "RPBE": [-19.3, -16.6, -14.7], "range": [15.0, 12.4, 10.5], "range_without_RPBE": [0.3, 0.3, 0.2]}}}, "in_rev-vdW-DF2": {"apart": {"TiCpCl3*": "Cl to 1 Al (×2)", "Ti(cyclo[CCHCHCHCH])Cl3*": "Ti to 4 Al and 1 Ti; C to 1 Al (×2); Cl to 1 Al (×3)", "H*": "H to 1 Al and 2 Ti"}, "along_the_path": {"before": {"eV_against_the_top_on_the_structures_mesh": -0.99, "parting_C6–H7_Å": 1.09, "bonded": "Cl to 1 Al (×2)"}, "top": {"eV_against_the_top_on_the_structures_mesh": 0.0, "parting_C6–H7_Å": 1.5, "bonded": "C to 1 Al (×2); C to 2 Al and 1 Ti; H to 1 Ti; Cl to 1 Al (×2)"}, "after": {"eV_against_the_top_on_the_structures_mesh": -0.35, "parting_C6–H7_Å": 2.37, "bonded": "C to 1 Al (×2); C to 2 Al and 1 Ti; H to 2 Al and 1 Ti; Cl to 1 Al (×2)"}}, "at_the_top": {"bonds_to_the_slab_Å": {"C4–Al(s)": [2.5], "C6–Al(s)": [2.39, 2.41], "C6–Ti(s)": [2.4], "H7–Ti(s)": [1.85], "C8–Al(s)": [2.5], "Cl12–Al(s)": [2.43], "Cl14–Al(s)": [2.43]}, "own_bonds_Å": {"Ti1–C2": 2.35, "Ti1–C4": 2.29, "C2–C4": 1.43, "Ti1–C6": 2.4, "C4–C6": 1.48, "Ti1–C8": 2.29, "C6–C8": 1.48, "Ti1–C10": 2.35, "C2–C10": 1.4, "C8–C10": 1.43, "Ti1–Cl12": 2.37, "Ti1–Cl13": 2.23, "Ti1–Cl14": 2.37}, "bader_charge_e": -1.98, "bader_charges_e": {"Ti1": 1.71, "C2": -0.11, "C4": -0.32, "C6": -0.68, "C8": -0.32, "C10": -0.11, "Cl12": -0.74, "Cl13": -0.57, "Cl14": -0.74}, "work_function_eV": {"clean": 4.29, "with_it": 4.37}, "d_band_centre_of_the_bonded_atoms_when_clean_eV": 1.13, "moment_of_the_cell_μB": 0.34, "largest_move_of_a_slab_atom_Å": 0.39, "wavenumbers_cm-1": "921i 40 43 54 65 85 96 113 135 162 167 173 194 246 280 322 352 367 429 506 560 569 770 772 796 816 816 887 923 1008 1050 1076 1077 1235 1307 1367 1415 1436 3087 3088 3128 3141", "structure_Å": "Ti1 0.00 0.00 3.29; C2 2.24 -0.69 3.45; H3 2.54 -1.33 4.27; C4 1.67 -1.14 2.22; H5 1.43 -2.18 1.98; C6 1.38 0.00 1.32; H7 -0.02 0.00 0.79; C8 1.67 1.15 2.21; H9 1.42 2.19 1.98; C10 2.24 0.71 3.45; H11 2.54 1.35 4.27; Cl12 -1.49 1.69 2.55; Cl13 -0.36 0.00 5.49; Cl14 -1.48 -1.70 2.54; Al(s) 2.80 -1.42 0.00; Ti(s) 0.60 0.00 -0.94; Al(s) 2.80 1.40 0.00; Al(s) -1.48 1.48 0.12; Al(s) -1.48 -1.48 0.12"}}, "notes": ["TiCpCl3* is taken as it lands from the gas, with no full bond from its Ti to the slab. A form with one may be much lower, and may be the one in which it lands on another face."], "doubts": ["Some of these results are doubtful; see the notes after them."], "notes_on_the_results": {"doubts": ["TiCpCl3* has a moment, but r²SCAN+rVV10 would make the whole slab a magnet. So that method ran without spin, and its energy includes rev-vdW-DF2's change with spin, of -0.10 eV.", "TiCpCl3* has a moment in RPBE that differs from rev-vdW-DF2's by over 2 μB, so that energy may include the slab's own magnetism.", "The top has a moment, but r²SCAN+rVV10 would make the whole slab a magnet. So that method ran without spin, and its energy includes rev-vdW-DF2's change with spin, of -0.02 eV.", "The top has a moment in RPBE that differs from rev-vdW-DF2's by over 2 μB, so that energy may include the slab's own magnetism."]}, "run_times": ["a search for a fragment's poses with the learned potential PET-MAD (98 atoms): 738 s on 16 vCPUs (AMD EPYC).", "a search for a step's saddles with the learned potential PET-MAD (98 atoms): 2,053 s on 16 vCPUs (Intel Xeon).", "rev-vdW-DF2 search for a saddle and its ends in our DFT code, with the learned potential PET-MAD choosing the steps, 2 runs (98 atoms): 652 to 2,423 s each on 16 vCPUs (AMD EPYC, Intel Xeon).", "rev-vdW-DF2 relaxation of a slab in our DFT code (84 atoms): 24 s on 16 vCPUs (AMD EPYC).", "rev-vdW-DF2 single point on a slab in our DFT code, with a search for lower electronic states, 4 runs (84 to 98 atoms): 22 to 763 s each on 16 vCPUs (AMD EPYC, Intel Xeon).", "r²SCAN+rVV10 single point on a slab in our DFT code, with a search for lower electronic states, 2 runs (84 to 98 atoms): 122 to 172 s each on 16 vCPUs (AMD EPYC).", "optB88-vdW single point on a slab in our DFT code, with a search for lower electronic states, 2 runs (84 to 98 atoms): 37 to 377 s each on 16 vCPUs (AMD EPYC).", "RPBE single point on a slab in our DFT code, with a search for lower electronic states, 2 runs (84 to 98 atoms): 27 to 636 s each on 16 vCPUs (AMD EPYC).", "searches for saddles and their ends with a learned potential, and not DFT (98 atoms): 20 s on one shared H100.", "rev-vdW-DF2 force constants of an adsorbate by finite differences in our DFT code, 3 runs (98 atoms): 715 to 2,706 s each on 16 vCPUs (AMD EPYC, Intel Xeon)."]}